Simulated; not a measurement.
{"formula": "BaRh2GaGe", "space_group": "I4mm", "property": "optical response and colour of a metal", "method": {"name": "r²SCAN", "program": "dft", "known_error": "In our tests on 21 metals, its reflectance near 633 nm missed the measured one by 4 percentage points in the median, but by 19 to 28 in copper, TiN and AuAl₂, and in an earlier test by 38 in VN."}, "notes": ["The spectrum is that of independent particles, without local fields or spin–orbit coupling. The free electrons' damping isn't calculated, but taken as 0.1 eV. The transitions between bands are smeared by 0.1 eV, and their lifetimes, which would smooth peaks and dips, are left out.", "A reflectance is a flat surface's at normal incidence, and the colour is that of its mirror reflection in daylight. They and ε are means over polarisations. The film is free-standing and has that mean ε, and the sunlight is AM1.5G. The sphere is far smaller than the wavelength, and a value for a range is a mean over photon energy. The dip is the lowest clear local minimum from 390 to 750 nm, and its place is only rough.", "The lowest plasmon is taken as the first energy at which ε₁ rises through zero with an ε₂ under 2, or under 5 if that zero is sharp. The strongest peak of energy loss can lie far higher. Over 8 eV ε₁ often grazes zero, so the plasmon can be many eV wide, and another zero could have counted. Its energy hasn't been tested against measurement."], "values": {"unscreened_plasma_energy_of_free_electrons_eV": 3.78, "least_unscreened_plasma_energy_over_polarisations_eV": 3.16, "polarisation_of_plasmon_and_onset": "along c", "lowest_plasmon_eV": 12.11, "interband_onset_eV": null, "reflectance_percent": {"450 nm": 47, "550 nm": 45, "633 nm": 48, "650 nm": 49}, "permittivity_at_633_nm": {"ε1": 1.3, "ε2": 16}, "dip_in_reflectance": {"wavelength_nm": 530, "reflectance_percent": 44}, "interband_ε2": {"0.5 eV": 18, "0.75 eV": 14, "1 eV": 17, "1.25 eV": 20, "1.5 eV": 24, "2 eV": 16, "3 eV": 10, "5 eV": 5.2}, "colour_CIELAB": {"L*": 73, "a*": 2, "b*": -2, "C*": 3}, "sunlight_absorbed_by_an_opaque_piece_percent": 48, "daylight_through_a_10_nm_film_percent": 29, "width_of_hyperbolic_range_eV": 0.0, "absorption_of_a_small_sphere_in_water_um2_per_um3": {"400 to 700 nm": 18, "700 to 1350 nm": 6.9}, "mean_interband_ε2_from_800_to_2500_nm": 18}, "structure": {"cell": {"a": 4.294, "c": 11.458}, "sites": [["Ba", "2a", 0, 0, 0], ["Rh", "4b", 0, 0.5, 0.2462], ["Ga", "2a", 0, 0, 0.3505], ["Ge", "2a", 0, 0, 0.6475]], "relaxed_in": "r²SCAN", "starting_structure": "a calculated one from the Open Quantum Materials Database"}, "ground_state": {"method": "r²SCAN", "program": "dft", "energy_above_hull_meV_per_atom": 10, "magnetic_order": "none"}, "notes_on_the_results": {"notes": ["The free electrons' plasma energy is 3.78 eV (3.2 across c and 4.8 along c). The plasmon is given for light polarised along c, where the crystal conducts best. That polarisation's ε₁ first rises through zero at 1.12 eV, but with an ε₂ of 13 that is too damped to count as a plasmon. The lowest zero that is sharp, or has little loss, is the plasmon at 12.11 eV.", "Up to 8 eV, the mean ε₂ of the transitions between bands has local peaks of 25 at 1.4 eV and 5.7 at 7.5 eV. For light polarised along c, the ε₂ of the transitions between bands is already over 1 at 0.3 eV, the lowest energy that is looked at, so no onset is given. A clear window, in which it stays under 1 just above the plasmon, is looked for only where the plasmon lies under 5 eV.", "At 633 nm, by axis, ε is 2.3 + 21i across c and −0.94 + 6.4i along c. Depending on the polarisation, it reflects 53% across c and 38% along c, a contrast of 14 points by the unrounded values.", "The absorption of a small sphere of it in water has no strong, clear peak between 0.5 and 5 eV, but rises to 58 μm² per μm³ by 5 eV. The sphere's plasmon needs ε₁ near −3.5 and a small ε₂.", "From 2.18 eV to 4.86 eV, ε₁ is negative for one polarisation and positive for another, and that is the widest of several such stretches. But to count as hyperbolic it has to be larger in size than ε₂ in both, and no such range is 0.05 eV wide. Within that stretch it comes nearest at 3.52 eV, where ε is −2.9 + 7.2i across c and 3.3 + 6.3i along c."]}, "run_times": {"this_property": ["r²SCAN single point with independent-particle optics (5 atoms, 576 k-points, 82 bands, k·p interpolation between the k-points): 52 s on 4 vCPUs (AMD EPYC)."]}}